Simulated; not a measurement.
{"formula": "AgCoF3", "space_group": "C2/m", "property": "relaxed structure and formation energy", "method": {"name": "r²SCAN+U (U = 2.3 eV on Co)", "program": "dft", "known_error": "On oxides and halides with a U in our tests, it missed measured formation enthalpies by 0.03 eV per atom and volumes by 1% on average. Its competing phases and elements may have used any of our builds. Put on one zero, their energies agreed within 0.13 meV per atom in nine of ten, but about one magnetic run in fifty ended in another state."}, "notes": ["A learned potential took the relaxation's first steps, and DFT finished it. No distortion of lower symmetry was looked for, except any that an order of spins or orbitals brings, so the crystal may be unstable against one.", "The hull is built from a list of measured and predicted phases of these elements, in the same method. Most of those were relaxed by a learned potential and then loosely by DFT, which in a few left the potential's cell as it was.", "The energies of the metals with a U, and of O₂, F₂ and Cl₂, each have a shift that is fitted to measured formation enthalpies.", "In our tests on fluorides of Cr and Co, the method favoured the metal's higher valence by about 0.2 eV per metal atom, which bears on the energy above the hull.", "A label such as F1 counts that element's sites, in the structure's order.", "The formation energy is relative to fcc Ag, Co's fitted energy and F₂'s fitted energy.", "Its gap is called direct or indirect in the zone of the magnetic cell, which is twice as large as the crystal's primitive cell and folds its bands.", "In our tests on five chlorides and bromides, the gap in r²SCAN with a U was up to 1.5 eV too narrow. We have tested no fluoride, whose gap may be several eV too narrow.", "r²SCAN+U can choose the wrong magnetic order, or give one to a crystal that really has none."], "caution": "Some of these results are doubtful; see the notes after them.", "structure": {"cell": {"a": 10.656, "b": 3.916, "c": 6.519, "beta": 100.81}, "sites": [["Ag", "4i", 0.1132, 0, 0.4138], ["Co", "4i", 0.3698, 0, 0.0842], ["F", "4i", 0.1662, 0, 0.9768], ["F", "4i", 0.3363, 0, 0.3726], ["F", "4i", 0.4386, 0, 0.8076]], "relaxed_in": "r²SCAN+U (U = 2.3 eV on Co)", "before_relaxation": {"source": "a calculated one from the Alexandria database", "space_group": "C2/m", "cell": {"a": 10.929, "b": 3.942, "c": 6.643, "beta": 99.64}, "sites": [["Ag", "4i", 0.1139, 0, 0.4149], ["Co", "4i", 0.3697, 0, 0.0829], ["F", "4i", 0.1687, 0, 0.9744], ["F", "4i", 0.335, 0, 0.3693], ["F", "4i", 0.4426, 0, 0.8099]]}}, "values": {"formation_energy_eV_per_atom": -1.857, "energy_above_hull_meV_per_atom": 32, "band_gap_eV": 1.57, "gap_is_direct": true, "least_direct_gap_eV": 1.57, "density_g_per_cm3": 5.56, "volume_Å3_per_atom": 13.36, "magnetic_order": "antiferromagnetic", "kind_of_order_is_decided_in_this_method": true, "net_moment_μB_per_formula_unit": 0.0, "dimensions_of_bonding": 3, "is_polar": false, "nearest_neighbours_Å": {"Co–F": 1.98, "Ag–F": 2.4}, "neighbours": {"Ag": "5 F (2 at 2.40, 2 at 2.43 and 1 at 2.44 Å) and 1 Ag at 2.85 Å", "Co": "6 F at 1.98 to 2.15 Å [CoF₆ octahedron, angles 78 to 103°]", "F1": "3 Co (2 at 2.02 and 1 at 2.15 Å)", "F2": "1 Co at 1.98 Å and 3 Ag (2 at 2.40 and 1 at 2.44 Å)", "F3": "2 Co at 2.03 and 2.07 Å (101° apart) and 2 Ag at 2.43 Å"}, "shortest_distances_of_other_pairs_Å": {"Co–Co": 3.17, "Ag–Co": 3.62}, "lowest_mixture_of_other_formulas": [{"formula": "CoF2", "space_group": "P4_2/mnm", "share_of_atoms": 0.6, "formation_energy_eV_per_atom": -2.363, "structure_is_from": "the Materials Project"}, {"formula": "AgF", "space_group": "P6_3/mmc", "share_of_atoms": 0.4, "formation_energy_eV_per_atom": -1.169, "structure_is_from": "our own calculations"}], "energy_above_that_mixture_meV_per_atom": 29}, "notes_on_the_results": {"notes": ["Through its 5 F, Ag shares edges with 4 Ag, and corners with 7 Co. Through its 6 F, Co shares edges with 3 Co, and corners with 7 Ag and 2 Co (Co–F–Co 151°).", "The crystal lies 32 meV per atom above another structure of this formula, one from our own calculations in space group C2/c. That structure has a formation energy of −1.889 eV per atom and 12.5 Å³ per atom, and is listed with 10 atoms in its primitive cell. On its own mesh of k-points, that structure's gap is 2.0 eV in r²SCAN+U (a full calculation may find another magnetic order, and a gap that differs by about 1 eV).", "The AgF in the mixture lies 20 meV per atom below a measured form, which is in space group Fm-3m (COD 9008598).", "Occupations of the d shells' natural orbitals, out of 1 for each spin, with U = 2.3 eV on Co: Co, majority 1.00 × 5 and minority 1.00 × 2, 0.09, 0.08, 0.04.", "The electrons with a U may settle in several states, and this is the lowest that a search found in this cell."]}, "run_times": {"relaxation_and_ground_state": ["The learned potential PET-OMat, first guess at the structure, which DFT may not use (10 atoms): 8 s on 4 vCPUs (AMD EPYC).", "r²SCAN+U single point, 17 runs: from 11 s (10 atoms, 72 k-points, light settings) to 37 s (20 atoms, 36 k-points, spin-polarised, light settings) on 4 vCPUs (Intel Xeon), summing to 6.6 min.", "r²SCAN+U single point, 7 runs (spin-polarised): from 14 s (20 atoms, 36 k-points, light settings) to 78 s (20 atoms, 180 k-points) on 16 vCPUs (Intel Xeon), summing to 2.9 min.", "r²SCAN+U search for the lowest filling of the orbitals, 2 runs (spin-polarised, light settings): 22 s (20 atoms, 12 k-points) and 2.9 min (10 atoms, 30 k-points) on 4 vCPUs (Intel Xeon).", "r²SCAN+U relaxation, 2 runs (spin-polarised): 8 s (10 atoms, 72 k-points, 7 steps) and 2.3 min (20 atoms, 180 k-points, 4 steps) on 16 vCPUs.", "r²SCAN+U single point with band energies, 2 runs (20 atoms, 180 k-points, spin-polarised): 22 s (bands at 7 k-points) and 1.9 min (bands at 144 k-points) on 16 vCPUs.", "Together these used 2.7 vCPU-hours."]}}